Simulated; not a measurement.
{"material": "amorphous Ta₀.₆Dy₀.₄O₂.₁ on GaN", "family": "amorphous insulators on GaN and silicon carbide", "design": {"channel": "GaN", "host": "Ta", "guest": "Dy", "share": 0.4, "nitrogen": 0}, "what": "one periodic stack of amorphous Ta₀.₆Dy₀.₄O₂.₁ and GaN(0001), with two interfaces", "formula": "Dy13Ga120Ta19H18N120O76", "method": "Quenched from the melt with the learned potential PET-MAD, and partly relaxed in r²SCAN (our DFT code) with the channel's inner planes held. The barriers use this stack's line-up, HSE06 edges for the channel, and dielectric-dependent PBE0 edges for the vibrating glass. The channel is two mirrored halves, whose backs are capped with hydrogen and face each other across a gap.", "check_against_measurements": {"summary": "Barriers for holes were compared with 18 photoemission values from three groups, mostly of simple oxides on GaN. A change of insulator within one group's values was 0.63 eV off, against 1.03 eV for predicting no change, but among the metal oxides alone it was hardly better than predicting no change. Barriers for electrons failed the same check (1.6 eV off, no better than no change), and oxynitrides, the interface's own dipole and the other properties are unchecked.", "properties": {"barrier for holes": {"bar": "missed, with an error in a change of 0.63 eV, where 0.5 was allowed and predicting no change gives 1.03", "least_change_taken_as_resolved": "0.65 eV"}}, "failed": {"barrier for electrons": "an error in a change of 1.63 eV, against a bar of 0.50 and 1.60 for predicting no change"}}, "known_limit": "Against 12 measured cases on GaN and SiC, ten of this method's conduction edges were within about 0.8 eV, as often high as low. MgO's was about 3 eV too low, and that of an oxide of Al and Ti 1.5 eV too high. So a change in the barrier for electrons between insulators was no better than predicting none. Where our DFT code holds a lanthanide's 4f shell in the core, it uses pslibrary's PAW files with an added f projector. That projector was set by agreement with VASP, so a repeat in VASP isn't wholly independent.", "caveats": ["The learned potential treated Dy as Y. DFT has Dy with its 4f shell in the core, so the edges leave out any 4f levels.", "By our own rule, a cell is partly crystallised if its cations' strongest Bragg peak is over half a perfect crystal's. Glassy ones have 0.15 to 0.4 of it, and some lie between.", "The hybrid's gaps of these glasses can miss those of real films by about 2 eV either way. Silica's is 9.9 eV against a measured 8.9 (Afanas'ev and Stesmans, 2000), and MgO's barriers on GaN are 2.3 eV for holes and 0.1 for electrons, against a measured 1.2 and 2.8 (Supardan and colleagues, 2019)."], "against_photoemission": "This very pair wasn't compared. In the check's Ta₂O₅ on GaN, the insulator's conduction edge over the channel's valence edge is 0.78 eV above one group's measured value, and the barrier for holes is 0.44 eV above one group's measured value. This design may miss by another amount.", "quench_ps": 13.8, "partly_crystallised": false, "strongest_bragg_peak_of_the_cations": 0.295, "barriers_ev": {"electrons": 1.423, "holes": 1.377}, "r2scan_gap_at_one_k_point_ev": 2.399, "largest_force_left_ev_angstrom": 0.103, "structure_from_learned_potential": {"lattice_angstrom": [[9.567, 5.524, 0.0], [-9.567, 5.524, 0.0], [0.0, 0.0, 44.868]], "sites_fractional": [["Ga", 0.999, 0.5003, 0.6258], ["Ga", 0.1674, 0.8366, 0.6271], ["Ga", 0.9992, 0.0001, 0.6258], ["Ga", 0.1649, 0.3339, 0.6263], ["Ga", 0.3379, 0.669, 0.6275], ["Ga", 0.3336, 0.1722, 0.626], ["Ga", 0.5007, 0.5012, 0.6231], ["Ga", 0.6674, 0.8377, 0.6251], ["Ga", 0.4999, 0.9988, 0.625], ["Ga", 0.6649, 0.3336, 0.6256], ["Ga", 0.8329, 0.6689, 0.624], ["Ga", 0.8363, 0.1695, 0.6247], ["N", 0.1691, 0.6685, 0.6133], ["N", 0.3338, 0.0022, 0.6116], ["N", 0.1637, 0.1677, 0.6117], ["N", 0.3321, 0.5004, 0.6118], ["N", 0.4998, 0.8331, 0.6106], ["N", 0.5017, 0.3355, 0.6101], ["N", 0.6673, 0.6713, 0.6107], ["N", 0.8341, 0.0017, 0.6106], ["N", 0.6673, 0.1681, 0.6121], ["N", 0.8328, 0.5007, 0.6113], ["N", 0.0005, 0.8342, 0.6112], ["N", 0.0013, 0.3362, 0.6106], ["Ga", 0.1675, 0.6673, 0.5687], ["Ga", 0.3332, 0.0003, 0.5681], ["Ga", 0.1663, 0.1669, 0.568], ["Ga", 0.3325, 0.5001, 0.5679], ["Ga", 0.4998, 0.8329, 0.5675], ["Ga", 0.5001, 0.333, 0.5672], ["Ga", 0.667, 0.6678, 0.5672], ["Ga", 0.8336, 0.0001, 0.5675], ["Ga", 0.6667, 0.1668, 0.5678], ["Ga", 0.8333, 0.4997, 0.5676], ["Ga", 0.0007, 0.8339, 0.5677], ["Ga", 0.0005, 0.3338, 0.5675], ["N", 0.0, 0.5, 0.5532], ["N", 0.1667, 0.8333, 0.5532], ["N", 0.0, 0.0, 0.5532], ["N", 0.1667, 0.3333, 0.5532], ["N", 0.3333, 0.6667, 0.5532], ["N", 0.3333, 0.1667, 0.5532], ["N", 0.5, 0.5, 0.5532], ["N", 0.6667, 0.8333, 0.5532], ["N", 0.5, 0.0, 0.5532], ["N", 0.6667, 0.3333, 0.5532], ["N", 0.8333, 0.6667, 0.5532], ["N", 0.8333, 0.1667, 0.5532], ["Ga", 0.0, 0.5, 0.5096], ["Ga", 0.1667, 0.8333, 0.5096], ["Ga", 0.0, 0.0, 0.5096], ["Ga", 0.1667, 0.3333, 0.5096], ["Ga", 0.3333, 0.6667, 0.5096], ["Ga", 0.3333, 0.1667, 0.5096], ["Ga", 0.5, 0.5, 0.5096], ["Ga", 0.6667, 0.8333, 0.5096], ["Ga", 0.5, 0.0, 0.5096], ["Ga", 0.6667, 0.3333, 0.5096], ["Ga", 0.8333, 0.6667, 0.5096], ["Ga", 0.8333, 0.1667, 0.5096], ["N", 0.1667, 0.6667, 0.4953], ["N", 0.3333, 1.0, 0.4953], ["N", 0.1667, 0.1667, 0.4953], ["N", 0.3333, 0.5, 0.4953], ["N", 0.5, 0.8333, 0.4953], ["N", 0.5, 0.3333, 0.4953], ["N", 0.6667, 0.6667, 0.4953], ["N", 0.8333, 1.0, 0.4953], ["N", 0.6667, 0.1667, 0.4953], ["N", 0.8333, 0.5, 0.4953], ["N", 0.0, 0.8333, 0.4953], ["N", 1.0, 0.3333, 0.4953], ["Ga", 0.1667, 0.6667, 0.4517], ["Ga", 0.3333, 1.0, 0.4517], ["Ga", 0.1667, 0.1667, 0.4517], ["Ga", 0.3333, 0.5, 0.4517], ["Ga", 0.5, 0.8333, 0.4517], ["Ga", 0.5, 0.3333, 0.4517], ["Ga", 0.6667, 0.6667, 0.4517], ["Ga", 0.8333, 1.0, 0.4517], ["Ga", 0.6667, 0.1667, 0.4517], ["Ga", 0.8333, 0.5, 0.4517], ["Ga", 0.0, 0.8333, 0.4517], ["Ga", 1.0, 0.3333, 0.4517], ["N", 0.0, 0.5, 0.4374], ["N", 0.1667, 0.8333, 0.4374], ["N", 0.0, 0.0, 0.4374], ["N", 0.1667, 0.3333, 0.4374], ["N", 0.3333, 0.6667, 0.4374], ["N", 0.3333, 0.1667, 0.4374], ["N", 0.5, 0.5, 0.4374], ["N", 0.6667, 0.8333, 0.4374], ["N", 0.5, 0.0, 0.4374], ["N", 0.6667, 0.3333, 0.4374], ["N", 0.8333, 0.6667, 0.4374], ["N", 0.8333, 0.1667, 0.4374], ["Ga", 0.0, 0.5, 0.3938], ["Ga", 0.1667, 0.8333, 0.3938], ["Ga", 0.0, 0.0, 0.3938], ["Ga", 0.1667, 0.3333, 0.3938], ["Ga", 0.3333, 0.6667, 0.3938], ["Ga", 0.3333, 0.1667, 0.3938], ["Ga", 0.5, 0.5, 0.3938], ["Ga", 0.6667, 0.8333, 0.3938], ["Ga", 0.5, 0.0, 0.3938], ["Ga", 0.6667, 0.3333, 0.3938], ["Ga", 0.8333, 0.6667, 0.3938], ["Ga", 0.8333, 0.1667, 0.3938], ["N", 0.1667, 0.6667, 0.3795], ["N", 0.3333, 1.0, 0.3795], ["N", 0.1667, 0.1667, 0.3795], ["N", 0.3333, 0.5, 0.3795], ["N", 0.5, 0.8333, 0.3795], ["N", 0.5, 0.3333, 0.3795], ["N", 0.6667, 0.6667, 0.3795], ["N", 0.8333, 1.0, 0.3795], ["N", 0.6667, 0.1667, 0.3795], ["N", 0.8333, 0.5, 0.3795], ["N", 0.0, 0.8333, 0.3795], ["N", 1.0, 0.3333, 0.3795], ["H", 0.3333, 1.0, 0.3568], ["H", 0.1667, 0.1667, 0.3568], ["H", 0.3333, 0.5, 0.3568], ["H", 0.5, 0.8333, 0.3568], ["H", 0.6667, 0.6667, 0.3568], ["H", 0.6667, 0.1667, 0.3568], ["H", 0.8333, 0.5, 0.3568], ["H", 0.0, 0.8333, 0.3568], ["H", 1.0, 0.3333, 0.3568], ["Ga", 0.0019, 0.5045, 0.0023], ["Ga", 0.164, 0.8367, 0.0006], ["Ga", 0.9952, 0.9989, 0.0008], ["Ga", 0.1692, 0.333, 0.9983], ["Ga", 0.331, 0.6682, 0.0002], ["Ga", 0.334, 0.1694, 0.0005], ["Ga", 0.4993, 0.504, 0.9999], ["Ga", 0.6667, 0.8371, 0.9998], ["Ga", 0.5071, 0.0034, 0.9989], ["Ga", 0.6662, 0.3397, 0.9991], ["Ga", 0.8311, 0.6667, 0.9994], ["Ga", 0.8348, 0.1694, 0.0005], ["N", 0.1698, 0.6737, 0.0152], ["N", 0.3367, 0.0022, 0.0132], ["N", 0.1643, 0.165, 0.0139], ["N", 0.3314, 0.5007, 0.0139], ["N", 0.4989, 0.8343, 0.0143], ["N", 0.4988, 0.3375, 0.0143], ["N", 0.667, 0.6698, 0.0138], ["N", 0.8312, 0.0013, 0.0151], ["N", 0.6687, 0.174, 0.0137], ["N", 0.8328, 0.5027, 0.0145], ["N", 0.9964, 0.832, 0.0148], ["N", 0.0041, 0.3355, 0.0134], ["Ga", 0.1679, 0.6683, 0.0583], ["Ga", 0.3342, 0.0001, 0.0573], ["Ga", 0.1664, 0.1665, 0.0576], ["Ga", 0.333, 0.4999, 0.0575], ["Ga", 0.4999, 0.8336, 0.0576], ["Ga", 0.5002, 0.3341, 0.0577], ["Ga", 0.667, 0.6673, 0.0575], ["Ga", 0.8328, 0.9997, 0.0581], ["Ga", 0.6668, 0.1678, 0.0574], ["Ga", 0.8328, 0.5004, 0.0579], ["Ga", 0.9993, 0.8327, 0.058], ["Ga", 0.001, 0.3332, 0.0575], ["N", 0.0, 0.5, 0.0721], ["N", 0.1667, 0.8333, 0.0721], ["N", 0.0, 0.0, 0.0721], ["N", 0.1667, 0.3333, 0.0721], ["N", 0.3333, 0.6667, 0.0721], ["N", 0.3333, 0.1667, 0.0721], ["N", 0.5, 0.5, 0.0721], ["N", 0.6667, 0.8333, 0.0721], ["N", 0.5, 0.0, 0.0721], ["N", 0.6667, 0.3333, 0.0721], ["N", 0.8333, 0.6667, 0.0721], ["N", 0.8333, 0.1667, 0.0721], ["Ga", 0.0, 0.5, 0.1158], ["Ga", 0.1667, 0.8333, 0.1158], ["Ga", 0.0, 0.0, 0.1158], ["Ga", 0.1667, 0.3333, 0.1158], ["Ga", 0.3333, 0.6667, 0.1158], ["Ga", 0.3333, 0.1667, 0.1158], ["Ga", 0.5, 0.5, 0.1158], ["Ga", 0.6667, 0.8333, 0.1158], ["Ga", 0.5, 0.0, 0.1158], ["Ga", 0.6667, 0.3333, 0.1158], ["Ga", 0.8333, 0.6667, 0.1158], ["Ga", 0.8333, 0.1667, 0.1158], ["N", 0.1667, 0.6667, 0.13], ["N", 0.3333, 1.0, 0.13], ["N", 0.1667, 0.1667, 0.13], ["N", 0.3333, 0.5, 0.13], ["N", 0.5, 0.8333, 0.13], ["N", 0.5, 0.3333, 0.13], ["N", 0.6667, 0.6667, 0.13], ["N", 0.8333, 1.0, 0.13], ["N", 0.6667, 0.1667, 0.13], ["N", 0.8333, 0.5, 0.13], ["N", 0.0, 0.8333, 0.13], ["N", 1.0, 0.3333, 0.13], ["Ga", 0.1667, 0.6667, 0.1737], ["Ga", 0.3333, 1.0, 0.1737], ["Ga", 0.1667, 0.1667, 0.1737], ["Ga", 0.3333, 0.5, 0.1737], ["Ga", 0.5, 0.8333, 0.1737], ["Ga", 0.5, 0.3333, 0.1737], ["Ga", 0.6667, 0.6667, 0.1737], ["Ga", 0.8333, 1.0, 0.1737], ["Ga", 0.6667, 0.1667, 0.1737], ["Ga", 0.8333, 0.5, 0.1737], ["Ga", 0.0, 0.8333, 0.1737], ["Ga", 1.0, 0.3333, 0.1737], ["N", 0.0, 0.5, 0.1879], ["N", 0.1667, 0.8333, 0.1879], ["N", 0.0, 0.0, 0.1879], ["N", 0.1667, 0.3333, 0.1879], ["N", 0.3333, 0.6667, 0.1879], ["N", 0.3333, 0.1667, 0.1879], ["N", 0.5, 0.5, 0.1879], ["N", 0.6667, 0.8333, 0.1879], ["N", 0.5, 0.0, 0.1879], ["N", 0.6667, 0.3333, 0.1879], ["N", 0.8333, 0.6667, 0.1879], ["N", 0.8333, 0.1667, 0.1879], ["Ga", 0.0, 0.5, 0.2315], ["Ga", 0.1667, 0.8333, 0.2315], ["Ga", 0.0, 0.0, 0.2315], ["Ga", 0.1667, 0.3333, 0.2315], ["Ga", 0.3333, 0.6667, 0.2315], ["Ga", 0.3333, 0.1667, 0.2315], ["Ga", 0.5, 0.5, 0.2315], ["Ga", 0.6667, 0.8333, 0.2315], ["Ga", 0.5, 0.0, 0.2315], ["Ga", 0.6667, 0.3333, 0.2315], ["Ga", 0.8333, 0.6667, 0.2315], ["Ga", 0.8333, 0.1667, 0.2315], ["N", 0.1667, 0.6667, 0.2458], ["N", 0.3333, 1.0, 0.2458], ["N", 0.1667, 0.1667, 0.2458], ["N", 0.3333, 0.5, 0.2458], ["N", 0.5, 0.8333, 0.2458], ["N", 0.5, 0.3333, 0.2458], ["N", 0.6667, 0.6667, 0.2458], ["N", 0.8333, 1.0, 0.2458], ["N", 0.6667, 0.1667, 0.2458], ["N", 0.8333, 0.5, 0.2458], ["N", 0.0, 0.8333, 0.2458], ["N", 1.0, 0.3333, 0.2458], ["H", 0.3333, 1.0, 0.2685], ["H", 0.1667, 0.1667, 0.2685], ["H", 0.3333, 0.5, 0.2685], ["H", 0.5, 0.8333, 0.2685], ["H", 0.6667, 0.6667, 0.2685], ["H", 0.6667, 0.1667, 0.2685], ["H", 0.8333, 0.5, 0.2685], ["H", 0.0, 0.8333, 0.2685], ["H", 1.0, 0.3333, 0.2685], ["O", 0.0213, 0.1859, 0.786], ["O", 0.6658, 0.3895, 0.9597], ["Dy", 0.3555, 0.0048, 0.9334], ["Ta", 0.8404, 0.0116, 0.6912], ["O", 0.8579, 0.3556, 0.7226], ["Dy", 0.6009, 0.2477, 0.8778], ["O", 0.3634, 0.5586, 0.9051], ["O", 0.1649, 0.9974, 0.7231], ["O", 0.4176, 0.0533, 0.8874], ["O", 0.5502, 0.8455, 0.9071], ["O", 0.9077, 0.3734, 0.7802], ["Ta", 0.5783, 0.002, 0.8094], ["O", 0.168, 0.0618, 0.9163], ["O", 0.522, 0.5119, 0.6644], ["O", 0.443, 0.1805, 0.7292], ["O", 0.193, 0.2844, 0.8911], ["O", 0.3829, 0.6819, 0.6684], ["O", 0.3415, 0.1905, 0.6655], ["O", 0.6385, 0.8392, 0.9589], ["Ta", 0.671, 0.5671, 0.82], ["O", 0.4613, 0.8412, 0.7853], ["O", 0.6395, 0.6605, 0.9126], ["O", 0.3252, 0.654, 0.9582], ["O", 0.1604, 0.8385, 0.8502], ["O", 0.6181, 0.3773, 0.8308], ["Dy", 0.354, 0.4782, 0.7015], ["O", 0.6877, 0.1681, 0.9093], ["Dy", 0.4375, 0.6554, 0.8135], ["Ta", 0.982, 0.8337, 0.9363], ["Ta", 0.1349, 0.6162, 0.9295], ["O", 0.3157, 0.3962, 0.8111], ["O", 0.5937, 0.6217, 0.788], ["O", 0.69, 0.1795, 0.8382], ["Dy", 0.0261, 0.0646, 0.8785], ["O", 0.1598, 0.8521, 0.6677], ["O", 0.5555, 0.4944, 0.7194], ["O", 0.6428, 0.1669, 0.7824], ["Ta", 0.6501, 0.4991, 0.9299], ["Ta", 0.8804, 0.4986, 0.7492], ["O", 0.9289, 0.8419, 0.8956], ["O", 0.1857, 0.8279, 0.7866], ["O", 0.2026, 0.3153, 0.9578], ["Ta", 0.224, 0.9567, 0.815], ["O", 0.3161, 0.6169, 0.8521], ["Dy", 0.2669, 0.7252, 0.7559], ["Dy", 0.3508, 0.0351, 0.6902], ["O", 0.6582, 0.3481, 0.6676], ["O", 0.0852, 0.3511, 0.8441], ["Ta", 0.2772, 0.2552, 0.9285], ["O", 0.8476, 0.9676, 0.844], ["Dy", 0.9939, 0.8135, 0.6986], ["O", 0.9661, 0.9621, 0.9605], ["O", 0.968, 0.9768, 0.667], ["O", 0.9849, 0.474, 0.6667], ["Ta", 0.2843, 0.1575, 0.7461], ["Ta", 0.5021, 0.8399, 0.6945], ["Dy", 0.6826, 0.6986, 0.7447], ["O", 0.0489, 0.6505, 0.7429], ["Ta", 0.9215, 0.9958, 0.8052], ["O", 0.6775, 0.9923, 0.7159], ["Dy", 0.8082, 0.1605, 0.7535], ["O", 0.3485, 0.1783, 0.9593], ["O", 0.53, 0.0139, 0.9579], ["O", 0.0071, 0.6793, 0.9179], ["O", 0.5731, 0.6161, 0.8463], ["O", 0.8727, 0.8526, 0.7795], ["O", 0.0884, 0.0229, 0.8273], ["O", 0.2709, 0.3122, 0.7364], ["O", 0.8236, 0.6764, 0.9561], ["O", 0.7398, 0.479, 0.8965], ["O", 0.8382, 0.8681, 0.7165], ["Dy", 0.6914, 0.8163, 0.8754], ["O", 0.9548, 0.1755, 0.7164], ["O", 0.2828, 0.1149, 0.7867], ["O", 0.5109, 0.5362, 0.9584], ["O", 0.8163, 0.6582, 0.666], ["O", 0.8673, 0.1743, 0.6655], ["O", 0.16, 0.4886, 0.7171], ["O", 0.8404, 0.6935, 0.8347], ["O", 0.1486, 0.8584, 0.9591], ["O", 0.4702, 0.3476, 0.9131], ["O", 0.1622, 0.3561, 0.6681], ["O", 0.4917, 0.9764, 0.6661], ["O", 0.5567, 0.8734, 0.8417], ["Ta", 0.4913, 0.6832, 0.9344], ["Ta", 0.1464, 0.3693, 0.8043], ["O", 0.1278, 0.6036, 0.8813], ["O", 0.0981, 0.436, 0.917], ["O", 0.6739, 0.8737, 0.6666], ["O", 0.8098, 0.5901, 0.7215], ["Ta", 0.705, 0.0375, 0.9311], ["Dy", 0.3496, 0.8358, 0.8702], ["Dy", 0.961, 0.652, 0.8693], ["O", 0.8295, 0.1473, 0.9602], ["O", 0.3711, 0.8621, 0.7174], ["O", 0.2192, 0.5492, 0.7874], ["O", 0.2888, 0.7966, 0.917], ["Ta", 0.7642, 0.3418, 0.8121], ["O", 0.8287, 0.0184, 0.9037], ["O", 0.0264, 0.5424, 0.9633], ["O", 0.8931, 0.4617, 0.8383], ["Ta", 0.1977, 0.4695, 0.8794], ["Ta", 0.0189, 0.3617, 0.6925], ["Ta", 0.6646, 0.5004, 0.6861], ["O", 0.4943, 0.7004, 0.7231], ["O", 0.751, 0.0098, 0.7926], ["O", 0.7617, 0.4952, 0.7828], ["O", 0.4111, 0.005, 0.8251]]}, "structure_after_r2scan": {"lattice_angstrom": [[9.567, 5.524, 0.0], [-9.567, 5.524, 0.0], [0.0, 0.0, 44.868]], "sites_fractional": [["Ga", 0.0001, 0.4995, 0.6259], ["Ga", 0.1683, 0.8361, 0.6273], ["Ga", 0.0003, 0.9991, 0.6258], ["Ga", 0.1662, 0.3335, 0.6263], ["Ga", 0.3393, 0.6686, 0.6275], ["Ga", 0.3347, 0.1724, 0.6261], ["Ga", 0.5021, 0.5011, 0.623], ["Ga", 0.6684, 0.8376, 0.625], ["Ga", 0.5012, 0.9985, 0.6252], ["Ga", 0.6658, 0.333, 0.6255], ["Ga", 0.8339, 0.6682, 0.6242], ["Ga", 0.8378, 0.169, 0.6249], ["N", 0.1702, 0.668, 0.6134], ["N", 0.3351, 0.0021, 0.6118], ["N", 0.1645, 0.1673, 0.6117], ["N", 0.3334, 0.5002, 0.6118], ["N", 0.501, 0.8331, 0.6107], ["N", 0.503, 0.3354, 0.61], ["N", 0.6688, 0.6714, 0.6108], ["N", 0.8353, 0.0014, 0.6107], ["N", 0.6687, 0.1677, 0.6122], ["N", 0.834, 0.5004, 0.6114], ["N", 0.0013, 0.8334, 0.6113], ["N", 0.0026, 0.3358, 0.6107], ["Ga", 0.1676, 0.6673, 0.5687], ["Ga", 0.3333, 0.0002, 0.5682], ["Ga", 0.1662, 0.1669, 0.568], ["Ga", 0.3326, 0.5001, 0.5679], ["Ga", 0.4998, 0.833, 0.5675], ["Ga", 0.5002, 0.333, 0.5672], ["Ga", 0.6673, 0.6679, 0.5673], ["Ga", 0.8338, 0.0002, 0.5675], ["Ga", 0.6669, 0.1668, 0.5679], ["Ga", 0.8335, 0.4998, 0.5677], ["Ga", 0.0007, 0.8337, 0.5677], ["Ga", 0.0007, 0.3337, 0.5675], ["N", 0.0, 0.5, 0.5532], ["N", 0.1667, 0.8333, 0.5532], ["N", 0.0, 0.0, 0.5532], ["N", 0.1667, 0.3333, 0.5532], ["N", 0.3333, 0.6667, 0.5532], ["N", 0.3333, 0.1667, 0.5532], ["N", 0.5, 0.5, 0.5532], ["N", 0.6667, 0.8333, 0.5532], ["N", 0.5, 0.0, 0.5532], ["N", 0.6667, 0.3333, 0.5532], ["N", 0.8333, 0.6667, 0.5532], ["N", 0.8333, 0.1667, 0.5532], ["Ga", 0.0, 0.5, 0.5096], ["Ga", 0.1667, 0.8333, 0.5096], ["Ga", 0.0, 0.0, 0.5096], ["Ga", 0.1667, 0.3333, 0.5096], ["Ga", 0.3333, 0.6667, 0.5096], ["Ga", 0.3333, 0.1667, 0.5096], ["Ga", 0.5, 0.5, 0.5096], ["Ga", 0.6667, 0.8333, 0.5096], ["Ga", 0.5, 0.0, 0.5096], ["Ga", 0.6667, 0.3333, 0.5096], ["Ga", 0.8333, 0.6667, 0.5096], ["Ga", 0.8333, 0.1667, 0.5096], ["N", 0.1667, 0.6667, 0.4953], ["N", 0.3333, 1.0, 0.4953], ["N", 0.1667, 0.1667, 0.4953], ["N", 0.3333, 0.5, 0.4953], ["N", 0.5, 0.8333, 0.4953], ["N", 0.5, 0.3333, 0.4953], ["N", 0.6667, 0.6667, 0.4953], ["N", 0.8333, 1.0, 0.4953], ["N", 0.6667, 0.1667, 0.4953], ["N", 0.8333, 0.5, 0.4953], ["N", 0.0, 0.8333, 0.4953], ["N", 1.0, 0.3333, 0.4953], ["Ga", 0.1667, 0.6667, 0.4517], ["Ga", 0.3333, 1.0, 0.4517], ["Ga", 0.1667, 0.1667, 0.4517], ["Ga", 0.3333, 0.5, 0.4517], ["Ga", 0.5, 0.8333, 0.4517], ["Ga", 0.5, 0.3333, 0.4517], ["Ga", 0.6667, 0.6667, 0.4517], ["Ga", 0.8333, 1.0, 0.4517], ["Ga", 0.6667, 0.1667, 0.4517], ["Ga", 0.8333, 0.5, 0.4517], ["Ga", 0.0, 0.8333, 0.4517], ["Ga", 1.0, 0.3333, 0.4517], ["N", 0.0, 0.5, 0.4374], ["N", 0.1667, 0.8333, 0.4374], ["N", 0.0, 0.0, 0.4374], ["N", 0.1667, 0.3333, 0.4374], ["N", 0.3333, 0.6667, 0.4374], ["N", 0.3333, 0.1667, 0.4374], ["N", 0.5, 0.5, 0.4374], ["N", 0.6667, 0.8333, 0.4374], ["N", 0.5, 0.0, 0.4374], ["N", 0.6667, 0.3333, 0.4374], ["N", 0.8333, 0.6667, 0.4374], ["N", 0.8333, 0.1667, 0.4374], ["Ga", 0.0, 0.5, 0.3938], ["Ga", 0.1667, 0.8333, 0.3938], ["Ga", 0.0, 0.0, 0.3938], ["Ga", 0.1667, 0.3333, 0.3938], ["Ga", 0.3333, 0.6667, 0.3938], ["Ga", 0.3333, 0.1667, 0.3938], ["Ga", 0.5, 0.5, 0.3938], ["Ga", 0.6667, 0.8333, 0.3938], ["Ga", 0.5, 0.0, 0.3938], ["Ga", 0.6667, 0.3333, 0.3938], ["Ga", 0.8333, 0.6667, 0.3938], ["Ga", 0.8333, 0.1667, 0.3938], ["N", 0.1667, 0.6667, 0.3795], ["N", 0.3333, 1.0, 0.3795], ["N", 0.1667, 0.1667, 0.3795], ["N", 0.3333, 0.5, 0.3795], ["N", 0.5, 0.8333, 0.3795], ["N", 0.5, 0.3333, 0.3795], ["N", 0.6667, 0.6667, 0.3795], ["N", 0.8333, 1.0, 0.3795], ["N", 0.6667, 0.1667, 0.3795], ["N", 0.8333, 0.5, 0.3795], ["N", 0.0, 0.8333, 0.3795], ["N", 1.0, 0.3333, 0.3795], ["H", 0.3333, 1.0, 0.3568], ["H", 0.1667, 0.1667, 0.3568], ["H", 0.3333, 0.5, 0.3568], ["H", 0.5, 0.8333, 0.3568], ["H", 0.6667, 0.6667, 0.3568], ["H", 0.6667, 0.1667, 0.3568], ["H", 0.8333, 0.5, 0.3568], ["H", 0.0, 0.8333, 0.3568], ["H", 1.0, 0.3333, 0.3568], ["Ga", 0.0011, 0.5013, 0.0018], ["Ga", 0.1633, 0.8336, 0.0002], ["Ga", 0.9935, 0.9943, 0.0001], ["Ga", 0.1678, 0.3288, 0.9981], ["Ga", 0.3297, 0.6645, 0.0001], ["Ga", 0.3324, 0.1652, 0.0003], ["Ga", 0.4981, 0.5005, 0.0], ["Ga", 0.6649, 0.8332, 0.9997], ["Ga", 0.5051, 0.9993, 0.9986], ["Ga", 0.6649, 0.336, 0.9991], ["Ga", 0.8298, 0.6636, 0.9988], ["Ga", 0.8333, 0.1654, 0.9999], ["N", 0.1685, 0.6706, 0.0149], ["N", 0.3356, 0.9988, 0.0132], ["N", 0.1628, 0.1611, 0.0137], ["N", 0.3299, 0.497, 0.0138], ["N", 0.4977, 0.8309, 0.0143], ["N", 0.4975, 0.3339, 0.0142], ["N", 0.6663, 0.6667, 0.0137], ["N", 0.8301, 0.9978, 0.0147], ["N", 0.6676, 0.1703, 0.0134], ["N", 0.8322, 0.5001, 0.0141], ["N", 0.9955, 0.8284, 0.0145], ["N", 0.0025, 0.3319, 0.0131], ["Ga", 0.1677, 0.668, 0.0581], ["Ga", 0.3341, 0.9996, 0.0572], ["Ga", 0.166, 0.166, 0.0574], ["Ga", 0.3326, 0.4994, 0.0575], ["Ga", 0.4997, 0.8332, 0.0576], ["Ga", 0.4998, 0.3336, 0.0576], ["Ga", 0.6671, 0.6671, 0.0575], ["Ga", 0.8328, 0.9994, 0.0579], ["Ga", 0.6666, 0.1673, 0.0572], ["Ga", 0.8328, 0.5003, 0.0576], ["Ga", 0.9991, 0.8323, 0.0578], ["Ga", 0.0008, 0.3327, 0.0573], ["N", 0.0, 0.5, 0.0721], ["N", 0.1667, 0.8333, 0.0721], ["N", 0.0, 0.0, 0.0721], ["N", 0.1667, 0.3333, 0.0721], ["N", 0.3333, 0.6667, 0.0721], ["N", 0.3333, 0.1667, 0.0721], ["N", 0.5, 0.5, 0.0721], ["N", 0.6667, 0.8333, 0.0721], ["N", 0.5, 0.0, 0.0721], ["N", 0.6667, 0.3333, 0.0721], ["N", 0.8333, 0.6667, 0.0721], ["N", 0.8333, 0.1667, 0.0721], ["Ga", 0.0, 0.5, 0.1158], ["Ga", 0.1667, 0.8333, 0.1158], ["Ga", 0.0, 0.0, 0.1158], ["Ga", 0.1667, 0.3333, 0.1158], ["Ga", 0.3333, 0.6667, 0.1158], ["Ga", 0.3333, 0.1667, 0.1158], ["Ga", 0.5, 0.5, 0.1158], ["Ga", 0.6667, 0.8333, 0.1158], ["Ga", 0.5, 0.0, 0.1158], ["Ga", 0.6667, 0.3333, 0.1158], ["Ga", 0.8333, 0.6667, 0.1158], ["Ga", 0.8333, 0.1667, 0.1158], ["N", 0.1667, 0.6667, 0.13], ["N", 0.3333, 1.0, 0.13], ["N", 0.1667, 0.1667, 0.13], ["N", 0.3333, 0.5, 0.13], ["N", 0.5, 0.8333, 0.13], ["N", 0.5, 0.3333, 0.13], ["N", 0.6667, 0.6667, 0.13], ["N", 0.8333, 1.0, 0.13], ["N", 0.6667, 0.1667, 0.13], ["N", 0.8333, 0.5, 0.13], ["N", 0.0, 0.8333, 0.13], ["N", 1.0, 0.3333, 0.13], ["Ga", 0.1667, 0.6667, 0.1737], ["Ga", 0.3333, 1.0, 0.1737], ["Ga", 0.1667, 0.1667, 0.1737], ["Ga", 0.3333, 0.5, 0.1737], ["Ga", 0.5, 0.8333, 0.1737], ["Ga", 0.5, 0.3333, 0.1737], ["Ga", 0.6667, 0.6667, 0.1737], ["Ga", 0.8333, 1.0, 0.1737], ["Ga", 0.6667, 0.1667, 0.1737], ["Ga", 0.8333, 0.5, 0.1737], ["Ga", 0.0, 0.8333, 0.1737], ["Ga", 1.0, 0.3333, 0.1737], ["N", 0.0, 0.5, 0.1879], ["N", 0.1667, 0.8333, 0.1879], ["N", 0.0, 0.0, 0.1879], ["N", 0.1667, 0.3333, 0.1879], ["N", 0.3333, 0.6667, 0.1879], ["N", 0.3333, 0.1667, 0.1879], ["N", 0.5, 0.5, 0.1879], ["N", 0.6667, 0.8333, 0.1879], ["N", 0.5, 0.0, 0.1879], ["N", 0.6667, 0.3333, 0.1879], ["N", 0.8333, 0.6667, 0.1879], ["N", 0.8333, 0.1667, 0.1879], ["Ga", 0.0, 0.5, 0.2315], ["Ga", 0.1667, 0.8333, 0.2315], ["Ga", 0.0, 0.0, 0.2315], ["Ga", 0.1667, 0.3333, 0.2315], ["Ga", 0.3333, 0.6667, 0.2315], ["Ga", 0.3333, 0.1667, 0.2315], ["Ga", 0.5, 0.5, 0.2315], ["Ga", 0.6667, 0.8333, 0.2315], ["Ga", 0.5, 0.0, 0.2315], ["Ga", 0.6667, 0.3333, 0.2315], ["Ga", 0.8333, 0.6667, 0.2315], ["Ga", 0.8333, 0.1667, 0.2315], ["N", 0.1667, 0.6667, 0.2458], ["N", 0.3333, 1.0, 0.2458], ["N", 0.1667, 0.1667, 0.2458], ["N", 0.3333, 0.5, 0.2458], ["N", 0.5, 0.8333, 0.2458], ["N", 0.5, 0.3333, 0.2458], ["N", 0.6667, 0.6667, 0.2458], ["N", 0.8333, 1.0, 0.2458], ["N", 0.6667, 0.1667, 0.2458], ["N", 0.8333, 0.5, 0.2458], ["N", 0.0, 0.8333, 0.2458], ["N", 1.0, 0.3333, 0.2458], ["H", 0.3333, 1.0, 0.2685], ["H", 0.1667, 0.1667, 0.2685], ["H", 0.3333, 0.5, 0.2685], ["H", 0.5, 0.8333, 0.2685], ["H", 0.6667, 0.6667, 0.2685], ["H", 0.6667, 0.1667, 0.2685], ["H", 0.8333, 0.5, 0.2685], ["H", 0.0, 0.8333, 0.2685], ["H", 1.0, 0.3333, 0.2685], ["O", 0.0167, 0.1692, 0.7847], ["O", 0.6601, 0.3775, 0.9594], ["Dy", 0.3542, 0.9948, 0.932], ["Ta", 0.8425, 0.0064, 0.691], ["O", 0.8587, 0.3475, 0.7223], ["Dy", 0.5985, 0.2316, 0.8763], ["O", 0.3498, 0.5459, 0.9063], ["O", 0.1648, 0.9964, 0.7225], ["O", 0.4117, 0.0402, 0.8857], ["O", 0.5465, 0.8325, 0.9066], ["O", 0.9072, 0.3628, 0.7799], ["Ta", 0.5754, 0.9851, 0.8082], ["O", 0.1613, 0.047, 0.9159], ["O", 0.5239, 0.5108, 0.6642], ["O", 0.442, 0.1794, 0.729], ["O", 0.1867, 0.2704, 0.8907], ["O", 0.3841, 0.6803, 0.6683], ["O", 0.3404, 0.1901, 0.6656], ["O", 0.6355, 0.8297, 0.9586], ["Ta", 0.6683, 0.5516, 0.8188], ["O", 0.4578, 0.825, 0.7843], ["O", 0.6311, 0.6452, 0.9118], ["O", 0.3239, 0.6466, 0.9583], ["O", 0.1551, 0.8228, 0.8487], ["O", 0.6143, 0.3611, 0.8299], ["Dy", 0.3548, 0.4746, 0.7013], ["O", 0.6776, 0.1496, 0.9091], ["Dy", 0.4339, 0.6387, 0.8122], ["Ta", 0.9808, 0.8225, 0.9356], ["Ta", 0.1346, 0.6035, 0.9283], ["O", 0.3159, 0.3821, 0.8098], ["O", 0.592, 0.6086, 0.787], ["O", 0.6851, 0.1621, 0.8374], ["Dy", 0.0208, 0.0471, 0.8774], ["O", 0.1604, 0.8506, 0.6679], ["O", 0.5546, 0.4914, 0.7192], ["O", 0.6437, 0.1527, 0.7819], ["Ta", 0.6437, 0.4848, 0.9292], ["Ta", 0.879, 0.4898, 0.7487], ["O", 0.925, 0.8268, 0.8948], ["O", 0.1882, 0.8142, 0.7851], ["O", 0.1958, 0.3051, 0.9575], ["Ta", 0.2216, 0.9415, 0.8135], ["O", 0.3162, 0.5993, 0.8518], ["Dy", 0.2658, 0.7085, 0.7539], ["Dy", 0.3507, 0.0343, 0.6902], ["O", 0.6575, 0.3444, 0.6675], ["O", 0.0843, 0.3374, 0.8421], ["Ta", 0.2684, 0.2411, 0.9285], ["O", 0.8436, 0.9517, 0.8432], ["Dy", 0.9955, 0.807, 0.6994], ["O", 0.9629, 0.9493, 0.9603], ["O", 0.9689, 0.9723, 0.6669], ["O", 0.9863, 0.4706, 0.6667], ["Ta", 0.283, 0.1542, 0.7461], ["Ta", 0.5018, 0.8382, 0.6945], ["Dy", 0.6786, 0.6936, 0.7441], ["O", 0.0475, 0.6418, 0.7424], ["Ta", 0.9182, 0.9796, 0.8043], ["O", 0.6786, 0.9855, 0.7162], ["Dy", 0.8135, 0.152, 0.7538], ["O", 0.3398, 0.1644, 0.9592], ["O", 0.5238, 0.0012, 0.9577], ["O", 0.0068, 0.668, 0.9173], ["O", 0.571, 0.6015, 0.8452], ["O", 0.871, 0.836, 0.779], ["O", 0.0852, 0.0086, 0.8264], ["O", 0.271, 0.311, 0.7372], ["O", 0.8215, 0.6655, 0.9554], ["O", 0.7335, 0.4625, 0.8963], ["O", 0.841, 0.8649, 0.7166], ["Dy", 0.684, 0.8013, 0.8742], ["O", 0.9579, 0.1711, 0.7161], ["O", 0.2807, 0.1032, 0.7862], ["O", 0.509, 0.5286, 0.9587], ["O", 0.8176, 0.6552, 0.6663], ["O", 0.8686, 0.1719, 0.6656], ["O", 0.1612, 0.4851, 0.7171], ["O", 0.8375, 0.6769, 0.8336], ["O", 0.1477, 0.8496, 0.9586], ["O", 0.462, 0.3356, 0.9136], ["O", 0.1639, 0.353, 0.6681], ["O", 0.4933, 0.9761, 0.6663], ["O", 0.5521, 0.8568, 0.8407], ["Ta", 0.4875, 0.6716, 0.9342], ["Ta", 0.1463, 0.3542, 0.8024], ["O", 0.1307, 0.5968, 0.8796], ["O", 0.0808, 0.4194, 0.9144], ["O", 0.6749, 0.8711, 0.6665], ["O", 0.8079, 0.5828, 0.7218], ["Ta", 0.7013, 0.0223, 0.9306], ["Dy", 0.343, 0.8204, 0.8686], ["Dy", 0.958, 0.638, 0.8687], ["O", 0.8239, 0.1345, 0.9599], ["O", 0.3701, 0.8591, 0.717], ["O", 0.2189, 0.5366, 0.7869], ["O", 0.2861, 0.7857, 0.9159], ["Ta", 0.7619, 0.3268, 0.8118], ["O", 0.8246, 0.0035, 0.9032], ["O", 0.0299, 0.5328, 0.9626], ["O", 0.887, 0.443, 0.8391], ["Ta", 0.1918, 0.4537, 0.8783], ["Ta", 0.0194, 0.3571, 0.6924], ["Ta", 0.6648, 0.497, 0.686], ["O", 0.4884, 0.6949, 0.7232], ["O", 0.7473, 0.9918, 0.7915], ["O", 0.7591, 0.4795, 0.7826], ["O", 0.4075, 0.9884, 0.8238]]}, "definitions": "The barrier for holes is the channel's valence edge less the insulator's, and that for electrons is the insulator's conduction edge less the channel's. By our own rule, the glass's valence edge passes over one filled level for every 20 anions, which in oxides usually puts it 0.2 to 0.7 eV under the highest, and with nitrogen can put it further. Its conduction edge passes over up to as many empty levels that are spread over fewer than ten atoms.", "run_times": ["r²SCAN and HSE06 on the channel's crystal in our DFT code (4 atoms): 11 s on 16 vCPUs (Intel Xeon).", "melt, quench and vibrations of the glass with PET-MAD, 6 runs (93 atoms): 1,343 to 2,155 s each on 4 vCPUs (AMD EPYC).", "r²SCAN relaxation of the glass in our DFT code, 6 runs (93 atoms): 147 to 464 s each on 16 vCPUs (AMD EPYC, Intel Xeon).", "levels of the glass in our DFT code, once with HSE06 and twice with dielectric-dependent PBE0, 6 runs (93 atoms): 203 to 456 s each on 16 vCPUs (AMD EPYC, Intel Xeon).", "melt and quench of the insulator on the channel with PET-MAD, 10 runs (276 atoms): 1,276 to 2,530 s each on 16 vCPUs (AMD EPYC).", "r²SCAN relaxation of the stack in our DFT code, 10 runs (366 atoms): 331 to 1,063 s each on 16 vCPUs (AMD EPYC, Intel Xeon)."]}